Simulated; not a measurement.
{"formula": "C5H12BaCl2O11P2", "space_group": "C2/m", "property": "refractive index and optical absorption", "method": {"name": "r²SCAN+rVV10 by independent particles, moved to HSE06's gap, without excitons, local fields, phonons or spin–orbit coupling", "program": "dft", "known_error": "In our tests on 54 crystals with direct gaps over 1.2 eV, it missed the refractive index measured below the gap by 3% on average, while Abbe numbers were about a quarter too high, and absorption near the edge was often only half the measured."}, "notes": ["Local fields would lower the index and the absorption most for light polarised perpendicular to its layers. In our tests on four layered semiconductors, that index less the one within the layers was 0.2 to 0.6 too high, so a large birefringence may be half the real one, and a small one many times too small or of the wrong sign.", "The remaining notes are on the crystal's structure and ground state.", "The gap in r²SCAN+rVV10 is typically 20 to 30% too narrow, by our tests."], "values": {"refractive_index_at_long_wavelengths": 1.6, "electronic_permittivity": 2.57, "refractive_index_at_589_nm": 1.62, "refractive_index_at_589_nm_by_polarisation": {"at 3° from a": 1.6, "along b": 1.62, "nearly perpendicular to the ab plane": 1.64}, "birefringence_at_long_wavelengths": 0.033, "birefringence_at_589_nm": 0.034, "abbe_number": 61, "onset_of_direct_absorption_at_1_per_μm_eV": 6.36, "onset_above_band_gap_eV": 0.4, "onset_of_direct_absorption_at_10_per_μm_eV": 7.25, "direct_absorption_at_589_nm_per_μm": 0, "efficiency_of_an_ideal_solar_cell_0.5_μm_thick_by_direct_absorption_percent": 0.0}, "structure": {"cell": {"a": 15.695, "b": 7.509, "c": 14.312, "beta": 118.8}, "sites": [["Ba", "4i", 0.2094, 0, 0.4446], ["H", "4i", 0.1536, 0, 0.0195], ["H", "4i", 0.294, 0, 0.9522], ["H", "8j", 0.0193, 0.1038, 0.6896], ["H", "8j", 0.066, 0.3004, 0.457], ["H", "8j", 0.1056, 0.117, 0.0932], ["H", "8j", 0.1155, 0.2646, 0.5788], ["H", "8j", 0.1826, 0.1165, 0.8714], ["C", "4i", 0.1461, 0, 0.0911], ["C", "4i", 0.2266, 0, 0.8771], ["C", "4i", 0.2433, 0, 0.7829], ["C", "4i", 0.2419, 0, 0.1902], ["C", "4i", 0.4959, 0, 0.1955], ["P", "4i", 0.37, 0, 0.716], ["P", "4i", 0.4306, 0, 0.275], ["O", "4i", 0.0169, 0, 0.3085], ["O", "4i", 0.1808, 0, 0.6909], ["O", "4i", 0.2525, 0, 0.2795], ["O", "4i", 0.3188, 0, 0.1718], ["O", "4i", 0.3398, 0, 0.8116], ["O", "8j", 0.0511, 0.3282, 0.6665], ["O", "8j", 0.1282, 0.271, 0.5188], ["O", "8j", 0.159, 0.3296, 0.3441], ["Cl", "8j", 0.0379, 0.3053, 0.8867]], "relaxed_in": "r²SCAN+rVV10", "starting_structure": "a measured one from the Crystallography Open Database"}, "ground_state": {"method": "r²SCAN+rVV10", "program": "dft", "energy_above_hull_meV_per_atom": 195, "magnetic_order": "none"}, "notes_on_the_results": {"notes": ["Every transition is moved up by 1.26 eV, which makes the least direct gap 5.99 eV, as in HSE06. The band gap in HSE06 is 5.96 eV, and without phonons nothing is absorbed between the two.", "The transition across r²SCAN+rVV10's least direct gap, at Γ, is forbidden or nearly so: its Kane energy 2|p|²/m is under 0.01 eV. The first transition at that point whose mean Kane energy is 1 eV or more lies 1.51 eV higher.", "Direct absorption that is under 1 per μm, but can still matter in a thick piece, begins at the least direct gap of 5.99 eV.", "Some polarisation reaches 1 per μm at 6.07 eV, and at 6.48 eV all of them do, a spread of 0.41 eV. The first polarisation lies at 14° from a and the last perpendicular to the bc plane, 15° apart. In between, the strongest absorption falls back to 0.50 per μm, at 6.20 eV.", "Up to 13 eV, the mean ε₂, smoothed by 0.1 eV, has peaks of 1.7 at 8.4 eV, 3.3 at 11.6 eV and 3.0 at 12.5 eV.", "The onsets share the error of HSE06's gap. In our tests on crystals other than halides to which it gave 4 to 6 eV, HSE06 missed 14 measured band gaps by 0.4 eV on average, nearly always too narrow, and 28 edges of absorption by as much, either way."]}, "run_times": {"this_property": ["HSE06 single point with band energies (66 atoms, 12 k-points, bands at 5 k-points): 32 s on 32 vCPUs (AMD EPYC).", "r²SCAN+rVV10 single point with independent-particle optics (66 atoms, 24 k-points, 313 bands, k·p interpolation between the k-points): 71 s on 16 vCPUs (AMD EPYC).", "r²SCAN+rVV10 single point with independent-particle optics (66 atoms, 24 k-points, 1 k-point for the optics, 122 empty bands): 41 s on 16 vCPUs (AMD EPYC).", "Together these used 47 vCPU-minutes."]}}